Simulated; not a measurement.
{"formula": "CuNiF4", "space_group": "Pc", "property": "magnetic ground state among collinear orders", "method": {"name": "r²SCAN+U (U = 2.4 eV on Ni)", "program": "dft", "known_error": "On oxides and halides with a U in our tests, it told rightly whether a magnet has a net moment or is an antiferromagnet in 158 of 184, missed measured ordered moments by 0.3 μB on average, and gave an order to 10 of 11 that really have none. Its competing phases and elements may have used any of our builds. Put on one zero, their energies agreed within 0.13 meV per atom in nine of ten, but about one magnetic run in fifty ended in another state."}, "notes": ["The moments are spins alone, and a site's is that within a sphere whose radius is about 0.4 of its atom's shortest bond.", "A label such as F4 counts that element's sites, in the structure's order."], "caution": "Some of these results are doubtful; see the notes after them.", "structure": {"cell": {"a": 5.135, "b": 4.56, "c": 5.708, "beta": 93.51}, "sites": [["Cu", "2a", 0, 0.2501, 0], ["Ni", "2a", 0.4962, 0.2475, 0.7074], ["F", "2a", 0.1741, 0.0066, 0.7103], ["F", "2a", 0.3293, 0.4801, 0.9635], ["F", "2a", 0.6678, 0.0113, 0.9765], ["F", "2a", 0.825, 0.478, 0.7628]], "relaxed_in": "r²SCAN+U (U = 2.4 eV on Ni)", "starting_structure": "a calculated one from the Alexandria database"}, "values": {"magnetic_order": "antiferromagnetic", "kind_of_order_is_decided_in_this_method": true, "net_moment_μB_per_formula_unit": 0.0, "site_moments_μB": {"Cu": [0.76, -0.76], "Ni": [1.74, -1.74], "F4": [0.08, -0.08], "F3": [0.04, -0.04], "F2": [0.04, -0.04]}, "list_of_orders_from_another_structure_or_filling": [{"order": "the ground state's order (spins opposed in none of the Cu–Ni pairs at 3.13 Å, all of the Cu–Cu pairs at 3.57 Å, all of the Ni–Ni pairs at 3.57 Å and none of the Cu–Cu pairs at 5.51 Å)", "energy_meV_per_magnetic_atom": -15.6}, {"order": "spins opposed in half of the Cu–Ni pairs at 3.13 Å, all of the Cu–Cu pairs at 3.57 Å, all of the Ni–Ni pairs at 3.57 Å and none of the Cu–Cu pairs at 5.51 Å", "energy_meV_per_magnetic_atom": -13.7}, {"order": "spins opposed in half of the Cu–Ni pairs at 3.13 Å, half of the Cu–Cu pairs at 3.57 Å, half of the Ni–Ni pairs at 3.57 Å and all of the Cu–Cu pairs at 5.51 Å", "energy_meV_per_magnetic_atom": -12.9}, {"order": "spins opposed in all of the Cu–Ni pairs at 3.13 Å, all of the Cu–Cu pairs at 3.57 Å, all of the Ni–Ni pairs at 3.57 Å and none of the Cu–Cu pairs at 5.51 Å", "energy_meV_per_magnetic_atom": -11.5}, {"order": "Cu opposed to Ni (spins opposed in all of the Cu–Ni pairs at 3.13 Å, none of the Cu–Cu pairs at 3.57 Å, none of the Ni–Ni pairs at 3.57 Å and none of the Cu–Cu pairs at 5.51 Å)", "energy_meV_per_magnetic_atom": -7.6}, {"order": "parallel spins", "energy_meV_per_magnetic_atom": 0}]}, "ground_state": {"method": "r²SCAN+U", "program": "dft", "energy_above_hull_meV_per_atom": 24}, "notes_on_the_results": {"notes": ["By their coarse meshes of k-points, the list's energies can be several meV off.", "The runs in the list of orders had another structure, spin state or filling of the orbitals than the ground state, so their energies don't measure the coupling of its spins.", "The crystal's relaxation began in space group Pnc2 with 12 atoms in the primitive cell, and didn't keep that symmetry.", "Another structure of this formula, one built by analogy with a form of LiCoF₄, in space group P2_1/c, lies 17 meV per atom below the crystal.", "Spins are parallel out to 3.13 Å, and opposed in all of the Cu–Ni pairs at 3.57 Å and in all of the Ni–Ni pairs at 3.64 Å. The spins form alternating (010) layers, 2.3 Å apart.", "This is the lowest state found from 20 collinear starts. The list's distances and energies, per Cu or Ni atom, are from rougher runs with fewer k-points, on the structure to which parallel spins first relaxed. With the two compared states relaxed and with the full k-points, this state lies 13.5 meV per Cu or Ni atom below parallel spins. The list leaves out further states, from −12.6 up.", "Parallel spins gain 63 meV per Cu or Ni atom by a distortion that changes the crystal's symmetry, to which an opposed order led, and the comparison allows for that.", "The crystal has moments on Cu, which has no U, and in our tests on such compounds the gap in r²SCAN+U was typically a third of HSE06's."]}}